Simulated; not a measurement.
{"formula": "Na3ScF6", "space_group": "P2_1/c", "property": "Bader charges", "method": {"name": "r²SCAN, with Bader's analysis of the density", "program": "our DFT code", "known_error": "In our tests on over 100 crystals, our DFT code's and VASP's mean charges of an element differed by 0.01 e in the median, and by about 0.3 e at most, in perchlorates, where our DFT code's match a calculation with all the electrons."}, "notes": ["A Bader charge is not an oxidation state: in a salt it's usually smaller, and in an alloy it also counts how the atoms share the space.", "Our own script averages the atoms' charges, and gives any maximum of the density on a bond between two like atoms of a non-metal or metalloid to those atoms.", "The remaining notes are on the crystal's structure and ground state.", "The gap of a halide in r²SCAN is typically 25 to 35% too narrow, by our tests."], "structure": {"cell": {"a": 5.536, "b": 5.792, "c": 9.666, "beta": 123.73}, "sites": [["Na", "2a", 0, 0, 0], ["Na", "4e", 0.221, 0.0596, 0.7399], ["Sc", "2d", 0.5, 0, 0.5], ["F", "4e", 0.1474, 0.1792, 0.4455], ["F", "4e", 0.2483, 0.7137, 0.4198], ["F", "4e", 0.3966, 0.0682, 0.2681]], "relaxed_in": "r²SCAN", "starting_structure": "a measured one from the Crystallography Open Database"}, "values": {"mean_charges_e": {"Na": 0.91, "Sc": 2.23, "F": -0.82}, "mean_basin_volumes_Å3": {"Na": 8.2, "Sc": 8.0, "F": 16.0}}, "ground_state": {"method": "r²SCAN", "program": "our DFT code", "energy_above_hull_meV_per_atom": 0, "magnetic_order": "none"}, "run_times": {"this_property": ["Our DFT code, r²SCAN single point with Bader charges (20 atoms, 150 k-points): 9 s on 16 vCPUs (AMD EPYC)."]}}